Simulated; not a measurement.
{"formula": "YAlO3", "space_group": "R-3c", "property": "refractive index and optical absorption", "method": {"name": "r²SCAN by independent particles, moved to HSE06's gap, without excitons, local fields, phonons or spin–orbit coupling", "program": "dft", "known_error": "In our tests on 54 crystals with direct gaps over 1.2 eV, it missed the refractive index measured below the gap by 3% on average, while Abbe numbers were about a quarter too high, and absorption near the edge was often only half the measured."}, "notes": ["The onsets share the error of HSE06's gap. In our tests on 19 crystals other than halides to which it gave over 6 eV, HSE06 missed the measured gap, mostly an edge of absorption, by 0.65 eV on average, and was usually too narrow.", "Coordinates of k are in the reciprocal axes of the conventional cell.", "The remaining notes are on the crystal's structure and ground state.", "The gap in r²SCAN is typically 20 to 30% too narrow, by our tests."], "caution": "The crystal's structure or ground state is in some doubt; see the notes after the results.", "structure": {"cell": {"a": 5.261, "c": 12.638}, "sites": [["Y", "6a", 0, 0, 0.25], ["Al", "6b", 0, 0, 0], ["O", "18e", 0.4264, 0, 0.25]], "relaxed_in": "r²SCAN", "starting_structure": "a calculated one from the Open Quantum Materials Database"}, "values": {"refractive_index_at_long_wavelengths": 1.92, "electronic_permittivity": 3.69, "refractive_index_at_589_nm": 1.94, "refractive_index_at_589_nm_by_polarisation": {"across c": 1.96, "along c": 1.91}, "birefringence_at_long_wavelengths": 0.046, "birefringence_at_589_nm": 0.047, "abbe_number": 57, "onset_of_direct_absorption_at_1_per_μm_eV": 7.2, "onset_above_band_gap_eV": 0.45, "onset_of_direct_absorption_at_10_per_μm_eV": 7.28, "direct_absorption_at_589_nm_per_μm": 0, "efficiency_of_an_ideal_solar_cell_0.5_μm_thick_by_direct_absorption_percent": 0.0}, "measured": ["Measured on YAlO3 (orthorhombic distorted perovskite (Pbnm), Pnma): electronic permittivity 3.677 (single crystal, along a, 300 K, spectroscopic ellipsometry).", "Measured on YAlO3 (orthorhombic distorted perovskite (Pbnm), Pnma): electronic permittivity 3.625 (single crystal, along b, 300 K, spectroscopic ellipsometry).", "Measured on YAlO3 (Pnma): refractive index 1.95 (single crystal, at 370 nm, Ce-activated).", "Measured on YAlO3 (Pnma): refractive index 1.96.", "Measured on YAlO3 (orthorhombic, Pnma): refractive index 1.938 (single crystal, at 589 nm, birefringent).", "Measured on YAlO3 (Pnma): refractive index 1.95.", "Measured on YAlO3 (perovskite): refractive index 1.94 (emission peak 347 nm).", "Measured on YAlO3 (Pnma): refractive index 1.938 (at 589 nm).", "Measured on YAlO3 (Pnma): size of the birefringence 0.017 (single crystal, at 589 nm)."], "ground_state": {"method": "r²SCAN", "program": "dft", "energy_above_hull_meV_per_atom": 26, "magnetic_order": "none"}, "notes_on_the_results": {"notes": ["Every transition is moved up by 1.08 eV, which makes the least direct gap 6.79 eV, as in HSE06. The band gap in HSE06 is 6.75 eV, and without phonons nothing is absorbed between the two.", "The transition across r²SCAN's least direct gap, at a point near k = (0.09, 0, 0.03), is weak: its Kane energy 2|p|²/m is 0.03 eV, as a mean over polarisations (0.05 across c and 0.00 along c). The first transition at that point whose mean Kane energy is 1 eV or more lies 0.53 eV higher.", "Direct absorption that is under 1 per μm, but can still matter in a thick piece, begins at the least direct gap of 6.79 eV.", "The polarisations' onsets lie close together: their spread, from where one reaches 1 per μm to where all do, is 0.04 eV.", "Up to 14 eV, the mean ε₂, smoothed, has a peak of 7.2 at 9.3 eV.", "The remaining notes are on the crystal's structure and ground state.", "The crystal lies 26 meV per atom above another structure of this formula, one from the Materials Project in space group Pnma."]}, "run_times": {"this_property": ["HSE06 single point with band energies (10 atoms, 4×4×4 k-mesh, bands at 2 k-points): 7 s on 16 vCPUs (AMD EPYC).", "r²SCAN single point with independent-particle optics, 2 runs (10 atoms, 196 k-points): 9 s (1 k-point for the optics, 29 empty bands) and 2.0 min (37 empty bands) on 4 vCPUs (AMD EPYC).", "Together these used 10 vCPU-minutes."]}}